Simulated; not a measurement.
{"formula": "MnCl2F", "space_group": "C2/m", "property": "refractive index and optical absorption", "method": {"name": "r²SCAN+U by independent particles, moved to HSE06's gap, without excitons, local fields, phonons or spin–orbit coupling", "program": "dft", "known_error": "We have no test on magnets, and in our tests on 54 other crystals with direct gaps over 1.2 eV, it missed the refractive index measured below the gap by 3% on average."}, "notes": ["HSE06 can hold up moments and open a false gap in a compound that is really a metal, as many with one d electron or a mixed valence are.", "The onsets share the error of HSE06's gap. In our tests on 44 magnetic insulators of 3d metals, HSE06 missed the measured gap, mostly an edge of absorption, by 0.7 eV on average, and was usually too wide.", "The remaining notes are on the crystal's structure and ground state.", "In our tests on five chlorides and bromides, the gap in r²SCAN with a U was up to 1.5 eV too narrow. We have tested no fluoride, whose gap may be several eV too narrow.", "r²SCAN+U can choose the wrong magnetic order, or give one to a crystal that really has none.", "With a U, an order of the d orbitals can distort a crystal far more than it really does."], "caution": "Some of these results are doubtful; see the notes after them.", "values": {"refractive_index_at_long_wavelengths": 2.11, "electronic_permittivity": 4.47, "refractive_index_at_589_nm": 2.94, "refractive_index_at_589_nm_by_polarisation": {"at 37° from a": 2.12, "at 26° from c": 2.85, "along b": 3.85}, "birefringence_at_long_wavelengths": 0.436, "birefringence_at_589_nm": 1.73, "abbe_number": null, "onset_of_direct_absorption_at_1_per_μm_eV": 2.08, "onset_above_band_gap_eV": 0.78, "onset_of_direct_absorption_at_10_per_μm_eV": 2.19, "direct_absorption_at_589_nm_per_μm": 2.9, "efficiency_of_an_ideal_solar_cell_0.5_μm_thick_by_direct_absorption_percent": 11.9}, "structure": {"cell": {"a": 12.397, "b": 3.868, "c": 3.489, "beta": 101.09}, "sites": [["Mn", "2a", 0, 0, 0], ["Cl", "4i", 0.136, 0, 0.6451], ["F", "2b", 0, 0.5, 0]], "relaxed_in": "r²SCAN+U (U = 1.7 eV on Mn)", "starting_structure": "a calculated one from the Open Quantum Materials Database"}, "ground_state": {"method": "r²SCAN+U", "program": "dft", "energy_above_hull_meV_per_atom": 18, "magnetic_order": "antiferromagnetic"}, "notes_on_the_results": {"notes": ["Every transition is moved up by 1.08 eV, which makes the least direct gap 1.89 eV, as in HSE06. The band gap in HSE06 is 1.31 eV, and without phonons nothing is absorbed between the two.", "The transition across r²SCAN+U's least direct gap is forbidden or nearly so: its Kane energy 2|p|²/m is under 0.01 eV. The first transition at that point whose mean Kane energy is 1 eV or more lies 0.83 eV higher.", "Some polarisation reaches 1 per μm at 2.07 eV, and at 2.23 eV all of them do, a spread of 0.16 eV. The first polarisation lies along b and the last nearly perpendicular to the bc plane, 90° apart.", "Up to 9 eV, the mean ε₂, smoothed by 0.1 eV, has peaks of 5.5 at 2.4 eV, 2.3 at 3.8 eV and 2.6 at 6.5 eV.", "Light of 589 nm lies above the direct gap, so the index there is the real part of a complex one, which we haven't tested and which can change fast with the wavelength. The mean index doesn't rise from 656 nm to 486, where it is 2.48 and 2.44, so it has no Abbe number.", "The mean indices, the absorption, its onsets and the efficiency are from n and k averaged over the three principal polarisations, whose permittivities are the eigenvalues of the complex tensor. The electronic permittivity is the mean of those eigenvalues in the static limit, and so needn't be the mean index squared. At 589 nm the three polarisations have indices of 2.12, 2.85 and 3.85, and coefficients 4πk/λ of 0.66, 0.46 and 7.5 per μm. The onsets that are given for single polarisations are for linear ones, which needn't be these. Where the polarisations differ much, a real film or powder can be far from their mean, depending on its grains' size and orientation.", "Sunlight (AM1.5G) offers 35.7 mA/cm² above the band gap of 1.31 eV, of which a film 500 nm thick on a mirror, with no reflection at its front, absorbs 13.1 by direct transitions. With only the radiative loss of a perfect absorber with that gap, a film's efficiency would be 11.9%. With so indirect a gap a real film also absorbs with a phonon's help, as silicon does, and could be far more efficient. That is as uncertain as the absorption near the edge.", "The shift exceeds the gap that it corrects, so the strength of the absorption near the edge is uncertain. Where that absorption is strong, the index is uncertain too, even at long wavelengths. In a magnet one shift for all transitions is crude, and those within an ion's own shell, which colour many such crystals, are missing. Local fields would lower the index and the absorption most for light polarised perpendicular to its layers. In our tests on four layered semiconductors, that index less the one within the layers was 0.2 to 0.6 too high, so a large birefringence may be half the real one, and a small one many times too small or of the wrong sign.", "The remaining notes are on the crystal's structure and ground state.", "The crystal's relaxation began in space group I-42d with 8 atoms in the primitive cell, and didn't keep that symmetry.", "The pattern of the opposed spins is in doubt, since the order that was lowest in rougher runs seems to lack a change of structure by which the ground state gained."]}, "run_times": {"this_property": ["HSE06 single point with band energies (8 atoms, 48 k-points, bands at 5 k-points, spin-polarised): 34 s on 16 vCPUs (Intel Xeon).", "r²SCAN+U single point with independent-particle optics, 2 runs (8 atoms, 288 k-points, spin-polarised): 87 s (1 k-point for the optics, 22 empty bands) and 11 min (42 empty bands, k·p interpolation between the k-points) on 16 vCPUs (Intel Xeon).", "Together these used 3.5 vCPU-hours."]}}